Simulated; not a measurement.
{"formula": "Pr2Pd2In", "space_group": "P4/mbm", "property": "surface energy and work function", "of": {"face": "(1 1 0)", "terminations": ["half a plane of Pr, with 2 In at 0.82 Å beneath it as cut", "half a plane of Pr, with Pd at 0.56 Å beneath it as cut"]}, "method": {"name": "r²SCAN on a slab", "program": "our DFT code", "known_error": "In our r²SCAN tests, work functions were 0.2 eV too low on average and up to 0.7 (37 faces of 16 crystals), and five elements' mean surface energies within 21% of measurement; compounds' are untested."}, "notes": ["The surface stress is rough: in our test on one face of a metal, it went from 0.8 to 1.9 N/m with the mesh and the thickness.", "The cut leaves half of one plane on each side, and a face that ends in a whole plane can have very different values.", "The slab's two sides differ, so its energy and stress are their means, and any pair of numbers is in the order of the terminations.", "The slab is bare and stoichiometric. A learned potential (PET-OMat) chose its cut and starting positions, from which r²SCAN relaxed it, with its middle held. A reconstruction may have been missed, and no other thickness was tried.", "The remaining notes are on the crystal's structure and ground state.", "Pr is calculated as trivalent, with its 4f electrons held in the core, so their moment and levels are left out. Its PAW file is pslibrary's, regenerated with an added f projector that was set by agreement with VASP."], "values": {"mean_surface_energy_J_per_m2": 1.18, "work_function_eV": [3.58, 3.37], "mean_tensile_surface_stress_averaged_over_directions_N_per_m": 0.8, "outer_atoms_move_out_from_slab_middle_A": [{"Pr": -0.13}, {"Pr": -0.26}]}, "structure": {"cell": {"a": 7.858, "c": 3.92}, "sites": [["Pr", "4g", 0.1766, 0.6766, 0], ["Pd", "4h", 0.3738, 0.8738, 0.5], ["In", "2b", 0, 0, 0.5]], "relaxed_in": "r²SCAN", "starting_structure": "a calculated one from the Materials Project", "slab": {"atoms": 60, "thickness_A": 16.7, "surface_cell": {"a": 3.92, "b": 22.22, "gamma": 90.0}}}, "ground_state": {"method": "r²SCAN", "program": "our DFT code", "energy_above_hull_meV_per_atom": 0, "magnetic_order_without_4f_moments": "none"}, "notes_on_the_results": {"notes": ["The cut breaks 13.8 Pr–In (3.50 Å), 11.5 Pr–Pd (2.94 to 3.11 Å), 9.2 Pd–In (3.10 Å) and 1.1 Pr–Pr (3.92 Å) bonds per nm², for the two new faces together.", "Another cut of this face gives 1.12 J/m², as the mean of its two sides.", "Another cut of this face gives 1.22 J/m²."]}, "run_times": {"this_property": ["The learned potential PET-OMat, first guess at the structure, which DFT may not use (10 atoms): 9 s on 4 vCPUs (AMD EPYC).", "The learned potential PET-OMat, screening and relaxations of candidate slabs, 3 runs (at most 112 atoms): from 37 s (1 face) to 2.7 min (10 faces) on 16 vCPUs (AMD EPYC), summing to 4.2 min.", "Our DFT code, r²SCAN relaxation in a fixed cell, 6 runs (cell with vacuum): from 44 s (20 atoms, 50 k-points, 4 steps) to 4.0 min (60 atoms, 20 k-points, 5 steps) on 16 vCPUs (AMD EPYC), summing to 9.4 min.", "Our DFT code, r²SCAN single point, 11 runs: from 18 s (10 atoms, 882 k-points) to 4.0 min (60 atoms, 42 k-points, cell with vacuum) on 16 vCPUs (AMD EPYC), summing to 11 min.", "Together these used 6.6 vCPU-hours.", "These runs were for 6 cuts of its faces together."]}}